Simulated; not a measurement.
{"formula": "C3H9Br2N", "space_group": "P2_1/c", "property": "effective masses", "method": {"name": "r²SCAN+rVV10 without spin–orbit coupling or phonons, as the bare bands' conductivity masses, averaged over each edge's carriers at 300 K", "program": "The DFT code and BoltzTraP2 26.3.1"}, "notes": ["A carrier's mass is the harmonic mean over directions.", "The distance to the next band is the least at one k-point, among the states within 0.1 eV of the edge.", "The remaining notes are on the crystal's structure and ground state.", "In a crystal of molecules, the gap in r²SCAN+rVV10 was typically 35 to 45% narrower than by G₀W₀ in our tests."], "caution": "The crystal's structure or ground state is in some doubt; see the notes after the results.", "structure": {"cell": {"a": 5.43, "b": 8.609, "c": 14.648, "beta": 105.66}, "sites": [["C", "4e", 0.0016, 0.184, 0.3934], ["C", "4e", 0.0294, 0.5906, 0.2692], ["C", "4e", 0.1462, 0.7405, 0.04], ["H", "4e", -0.016, 0.2639, 0.5292], ["H", "4e", 0.0895, -0.0083, 0.2612], ["H", "4e", 0.0924, 0.1849, 0.2188], ["H", "4e", 0.139, 0.2296, 0.8832], ["H", "4e", 0.1079, 0.0791, 0.4224], ["H", "4e", 0.1673, 0.5604, 0.3356], ["H", "4e", 0.2964, 0.6609, 0.0337], ["H", "4e", 0.2888, 0.734, 0.2314], ["H", "4e", 0.2891, 0.5522, 0.19], ["N", "4e", 0.1704, 0.6424, 0.2009], ["Br", "4e", 0.3161, 0.5608, 0.5834], ["Br", "4e", 0.4597, 0.1454, 0.6315]], "relaxed_in": "r²SCAN+rVV10", "starting_structure": "a measured one from the Crystallography Open Database"}, "values": {"electron_mass_mₑ": 3.2, "electron_masses_by_direction_mₑ": {"along b": 2.2, "at 17° from the normal to the bc plane": 3.2, "at 17° from c": 5.4}, "electron_density_of_states_mass_mₑ": 4.0, "effective_density_of_conduction_states_at_300_K_per_cm3": 2e+20, "conduction_bottom_at": "Γ", "distance_to_the_next_conduction_band_eV": 0.0, "hole_mass_mₑ": 8.2, "hole_masses_by_direction_mₑ": {"at 23° from [101]": 4.1, "along b": 11, "at 27° from [10−1]": 36}, "hole_density_of_states_mass_mₑ": 13, "effective_density_of_valence_states_at_300_K_per_cm3": 1.2e+21, "valence_top_at": "Γ", "distance_to_the_next_valence_band_eV": 0.0}, "ground_state": {"method": "r²SCAN+rVV10", "program": "dft", "energy_above_hull_meV_per_atom": 92, "magnetic_order": "none"}, "notes_on_the_results": {"notes": ["The remaining notes are on the crystal's structure and ground state.", "The crystal's relaxation moved far from the starting structure.", "Its volume ends 7% smaller and its cell's b ends 10% shorter than in the measured structure from which it began. The calculation leaves out thermal and zero-point expansion."], "on_the_method": {"known_error": "We have no test on crystals of molecules or on bands as narrow as its electrons' and holes', whose masses depend strongly on the functional, and whose real carriers often hop as small polarons."}}, "run_times": {"this_property": ["r²SCAN+rVV10 single point with band energies, 6 runs (60 atoms, 16 k-points): from 8 s (bands at 22 k-points) to 60 s (bands at 320 k-points) on 16 vCPUs, summing to 3.0 min.", "BoltzTraP2, band interpolation and Boltzmann transport (60 atoms, 16 bands, 482 irreducible k-points): 16 s on 4 vCPUs (AMD EPYC).", "Together these used 49 vCPU-minutes."]}}